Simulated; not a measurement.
{"formula": "BaGaAlO4", "space_group": "C2", "property": "phonon spectrum", "method": {"name": "harmonic phonons by finite displacements in r²SCAN", "program": "The DFT code for the forces and phonopy 4.13 for the interpolation, with our own scripts for the force constants and sums", "known_error": "In our tests of r²SCAN on insulators without moments, the highest optical frequency at Γ, without any longitudinal shift, was typically 1.3% from the measured one (91 crystals) and the entropy at 298 K 1.2% (62), with nine in ten within about 6 and 4%, but one soft polar mode was 30% too low."}, "notes": ["The force constants are from frozen waves at 6 distinct wavevectors, on a superlattice that is at least 10 Å across. One further wave was calculated apart, and the interpolation doesn't use it.", "The LO–TO splitting is from Born charges and ε∞ found by perturbation theory with r²SCAN.", "The optical frequencies at Γ are without the shift of the longitudinal modes.", "The sums over the modes are given whether or not the crystal survives to each temperature, and leave out anharmonicity and thermal expansion.", "An instability between the calculated wavevectors could be missed, as could a weak one to a uniform strain.", "The Debye temperature is that of a Debye spectrum with the same mean frequency, and can lie far from the usual one, which rests on the sound waves.", "A negative frequency is an imaginary one.", "Wavevectors q are in the reciprocal axes of the conventional cell.", "The remaining notes are on the crystal's structure and ground state.", "The gap in r²SCAN is typically 20 to 30% too narrow, by our tests."], "caution": "Some of these results are doubtful; see the notes after them.", "structure": {"cell": {"a": 9.173, "b": 5.259, "c": 8.917, "beta": 91.87}, "sites": [["Ba", "4c", 0.008, 0, 0.24], ["Ga", "4c", 0.1656, 0.47, 0.5551], ["Al", "4c", 0.1669, 0.522, 0.9451], ["O", "2a", 0, 0.6476, 0], ["O", "2b", 0, 0.2884, 0.5], ["O", "4c", 0.1657, 0.5815, 0.7507], ["O", "4c", 0.1797, 0.7475, 0.435], ["O", "4c", 0.1829, 0.194, 0.9803]], "relaxed_in": "r²SCAN", "starting_structure": "a calculated one from the Alexandria database"}, "values": {"has_imaginary_modes": false, "highest_frequency_cm-1": 902, "optical_frequencies_at_gamma_cm-1": [66, 70, 83, 83, 88, 120, 131, 132, 142, 143, 185, 214, 216, 224, 245, 259, 277, 290, 330, 333, 349, 388, 412, 421, 450, 479, 496, 507, 533, 628, 631, 669, 727, 735, 816, 821, 829, 858, 865], "highest_longitudinal_frequency_at_gamma_cm-1": 893, "frequencies_at_zone_boundary_cm-1": {"q = (1/2, 1/2, 0)": [17, 56, 60, 80, 89, 93, 98, 110, 119, 137, 144, 162, 165, 171, 198, 221, 244, 247, 262, 270, 291, 307, 347, 350, 366, 382, 427, 454, 464, 500, 532, 540, 621, 672, 676, 738, 742, 826, 829, 838, 869, 885], "q = (1/2, 1/2, 1/2)": [25, 51, 55, 74, 90, 98, 100, 107, 121, 127, 144, 158, 161, 195, 207, 220, 228, 253, 265, 273, 281, 296, 349, 355, 367, 385, 430, 447, 469, 499, 527, 545, 620, 669, 677, 737, 742, 825, 831, 839, 869, 885], "q = (1, 0, 0)": [41, 63, 66, 68, 79, 80, 101, 107, 114, 141, 159, 166, 184, 188, 195, 226, 237, 259, 260, 263, 290, 304, 322, 339, 375, 375, 431, 476, 485, 503, 539, 542, 604, 667, 698, 722, 739, 813, 829, 836, 861, 901], "q = (1, 0, 1/2)": [41, 57, 64, 66, 77, 83, 92, 96, 121, 129, 138, 176, 178, 199, 212, 232, 234, 240, 269, 269, 278, 309, 328, 339, 375, 378, 431, 464, 492, 499, 541, 547, 601, 664, 697, 722, 740, 814, 829, 836, 862, 902], "q = (0, 0, 1/2)": [43, 50, 54, 60, 73, 86, 99, 103, 109, 116, 136, 144, 152, 163, 170, 235, 253, 258, 261, 270, 320, 332, 337, 349, 390, 412, 424, 453, 494, 505, 514, 532, 628, 633, 669, 727, 772, 816, 820, 858, 869, 880]}, "dispersion_cm-1": {"(ζ, 0, 0)": {"ζ = 0": [0, 0, 0, 66, 78, 83, 83, 98, 120, 132, 142, 142, 156, 185, 214, 220, 225, 245, 269, 277, 295, 333, 334, 360, 388, 412, 427, 450, 496, 503, 507, 549, 628, 640, 697, 727, 737, 816, 829, 832, 865, 893], "ζ = 1/2*": [46, 49, 61, 68, 75, 93, 99, 105, 111, 133, 147, 158, 158, 186, 196, 223, 240, 245, 253, 277, 300, 320, 326, 350, 381, 394, 428, 460, 491, 507, 520, 544, 621, 654, 698, 724, 738, 815, 827, 844, 850, 901], "ζ = 1": [41, 63, 66, 68, 79, 80, 101, 107, 114, 141, 159, 166, 184, 188, 195, 226, 237, 259, 260, 263, 290, 304, 322, 339, 375, 375, 431, 476, 485, 503, 539, 542, 604, 667, 698, 722, 739, 813, 829, 836, 861, 901]}, "(0, ζ, 0)": {"ζ = 0": [0, 0, 0, 69, 70, 83, 86, 89, 122, 131, 132, 143, 161, 193, 215, 216, 224, 247, 259, 281, 291, 330, 343, 349, 393, 421, 426, 452, 479, 497, 531, 533, 631, 645, 669, 735, 750, 821, 829, 858, 862, 873], "ζ = 1/2*": [-23, 56, 58, 75, 85, 86, 104, 117, 131, 136, 138, 162, 165, 170, 201, 213, 228, 252, 257, 287, 287, 307, 351, 353, 363, 382, 438, 446, 473, 488, 533, 542, 604, 672, 689, 737, 744, 823, 832, 841, 871, 879], "ζ = 1": [41, 63, 66, 68, 79, 80, 101, 107, 114, 141, 159, 166, 184, 188, 195, 226, 237, 259, 260, 263, 290, 304, 322, 339, 375, 375, 431, 476, 485, 503, 539, 542, 604, 667, 698, 722, 739, 813, 829, 836, 861, 901]}, "(0, 0, ζ)": {"ζ = 0": [0, 0, 0, 66, 78, 83, 86, 97, 120, 132, 136, 142, 156, 185, 214, 219, 225, 245, 261, 277, 312, 333, 340, 360, 388, 412, 425, 450, 496, 507, 507, 536, 628, 633, 669, 727, 772, 816, 821, 858, 865, 883], "ζ = 1/4*": [28, 30, 48, 65, 70, 82, 86, 102, 116, 128, 137, 142, 157, 166, 190, 231, 240, 251, 264, 272, 315, 332, 340, 355, 389, 412, 425, 452, 495, 505, 511, 534, 628, 633, 669, 727, 772, 816, 820, 858, 867, 881], "ζ = 1/2": [43, 50, 54, 60, 73, 86, 99, 103, 109, 116, 136, 144, 152, 163, 170, 235, 253, 258, 261, 270, 320, 332, 337, 349, 390, 412, 424, 453, 494, 505, 514, 532, 628, 633, 669, 727, 772, 816, 820, 858, 869, 880]}}, "density_of_states": {"bin_width_cm-1": 50, "percent_of_modes": [3, 13, 11, 7, 8, 7, 6, 7, 3, 6, 6, 1, 2, 4, 4, 0, 7, 5, 0]}, "mean_frequency_cm-1": 371, "mean_frequency_by_element_cm-1": {"Ba": 91, "Ga": 258, "Al": 488, "O": 441}, "debye_temperature_of_the_mean_frequency_K": 713, "widest_gap_cm-1": 41, "branch_groups": [{"branches": 35, "range_cm-1": [0, 699], "kinetic_energy_percent": {"O": 52, "Ba": 17, "Ga": 17, "Al": 14}}, {"branches": 2, "range_cm-1": [722, 772], "kinetic_energy_percent": {"O": 88}}, {"branches": 5, "range_cm-1": [813, 902], "kinetic_energy_percent": {"O": 80, "Al": 19}}], "zero_point_energy_meV_per_atom": 69.1, "vibrational_free_energy_meV_per_atom": {"50 K": 69, "100 K": 66, "200 K": 54, "298 K": 35, "600 K": -60, "1000 K": -239}, "vibrational_entropy_J_per_K_mol_atoms": {"50 K": 2.7, "100 K": 7.2, "200 K": 15.5, "298 K": 22.2, "600 K": 36.9, "1000 K": 48.9}, "isochoric_heat_capacity_J_per_K_mol_atoms": {"50 K": 4.5, "100 K": 9.0, "200 K": 15.0, "298 K": 18.6, "600 K": 22.8, "1000 K": 24.1}, "isochoric_specific_heat_at_298_K_J_per_g_K": 0.436, "mean_on_site_force_constant_N_per_m": {"Ba": 88, "Ga": 394, "Al": 464, "O": 247}, "rms_displacement_along_one_axis_at_298_K_Å": null, "rms_displacement_along_one_axis_at_0_K_Å": null, "rms_displacement_by_axis_at_298_K_Å": null}, "ground_state": {"method": "r²SCAN", "program": "dft", "energy_above_hull_meV_per_atom": 14, "magnetic_order": "none"}, "notes_on_the_results": {"notes": ["No mode is imaginary at the wavevectors that were calculated. Between them the interpolation dips to 26i cm⁻¹ in a few modes, which is probably its own error. Calculated directly at q = (1, 1/3, 0), where it gave 22i, the lowest mode is 10 cm⁻¹. At its other dips, calculated directly, the lowest mode is 31 cm⁻¹ at q = (0, 2/5, 0).", "The zone's boundary is listed only where a wave doubles the cell. The softest mode there has 46% of its kinetic energy on Ba, 41% on O and 10% on Ga. O moves furthest.", "The displacements are unsettled and may be far off, and the sums at 50 to 200 K are less sure than the rest, since they rest on the longest waves, which the interpolation makes too soft.", "The dispersion's lines are in the reciprocal axes of the conventional cell, and run from Γ up to the wave that doubles the primitive cell. A point with * is interpolated, which is least sure for the lowest branches, and can make a real mode imaginary. At ζ = 0 the longitudinal modes have their shift for that direction. Here the interpolation may well make the lowest modes too soft."]}, "run_times": {"this_property": ["r²SCAN single point, 47 runs (14 atoms): from 14 s to 25 s (both of those: 64 k-points) on 4 vCPUs (AMD EPYC), summing to 14 min.", "r²SCAN single point, 214 runs: from 9 s (28 atoms, 32 k-points) to 27 s (70 atoms, 10 k-points) on 16 vCPUs, summing to 52 min.", "r²SCAN DFPT permittivity and Born charges with their ground state (14 atoms, 50 k-points, further k-points of its own for the field's response): 17 s on 16 vCPUs (AMD EPYC).", "phonopy, phonon spectrum and thermal properties from given force constants (14 atoms): 7 s on 4 vCPUs (AMD EPYC).", "phonopy, phonon density of states from given force constants (14 atoms): 4 s on 4 vCPUs (AMD EPYC).", "phonopy, phonon dispersion from given force constants (14 atoms): 2 s on 4 vCPUs (AMD EPYC).", "Together these used 15 vCPU-hours."]}}